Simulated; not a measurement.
{"formula": "ErS2", "space_group": "P4/nmm", "property": "Bader charges", "method": {"name": "r²SCAN, with Bader's analysis of the density", "program": "our DFT code", "known_error": "In our tests on ten compounds of lanthanides with 4f in the core, our DFT code's charge on the lanthanide was 0.03 to 0.08 e higher than VASP's, and no other element's differed by more."}, "notes": ["Sites are numbered by element in the order of the structure's list, and are given only where an element's atoms differ by 0.05 e or more.", "A Bader charge is not an oxidation state: in a salt it's usually smaller, and in an alloy it also counts how the atoms share the space.", "Our own script averages the atoms' charges, and gives any maximum of the density on a bond between two like atoms of a non-metal or metalloid to those atoms.", "Electrons between the atoms, as in an electride, count as an atom's unless the density has a maximum there.", "The remaining notes are on the crystal's structure and ground state.", "A real form can lie above another if it is made at high pressure or temperature. DFT can also misrank two forms, as r²SCAN puts rutile above anatase, and hcp Co above bcc.", "Er is calculated as trivalent, with its 4f electrons held in the core, so their moment and levels are left out. Its PAW file is pslibrary's, regenerated with an added f projector that was set by agreement with VASP."], "caution": "The crystal's structure or ground state is in some doubt; see the notes after the results.", "structure": {"origin_choice": 2, "cell": {"a": 3.825, "c": 7.849}, "sites": [["Er", "2c", 0.25, 0.25, 0.2733], ["S", "2a", 0.75, 0.25, 0], ["S", "2c", 0.25, 0.25, 0.6317]], "relaxed_in": "r²SCAN", "starting_structure": "a calculated one from the Materials Project"}, "values": {"mean_charges_e": {"Er": 1.96, "S": -0.98}, "charges_of_unlike_sites_e": {"S1": -0.66, "S2": -1.3}, "mean_basin_volumes_Å3": {"Er": 13.9, "S": 21.7}}, "ground_state": {"method": "r²SCAN", "program": "our DFT code", "energy_above_hull_meV_per_atom": 94, "magnetic_order_without_4f_moments": "none"}, "notes_on_the_results": {"notes": ["The remaining notes are on the crystal's structure and ground state.", "Another structure of this formula, one from OQMD in space group C2/m, lies 86 meV per atom below the crystal."]}, "run_times": {"this_property": ["Our DFT code, r²SCAN single point with Bader charges (6 atoms, 810 k-points): 15 s on 4 vCPUs (AMD EPYC)."]}}